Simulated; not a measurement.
{"series": "Exchange of hydroxide, oxide or water for HF, to give Nb(V) with n × fluoride, at a net charge of 0", "what_changes": "the number of ligands, n", "about": "These values are gathered from the members' own records, and the series may have further members that aren't given here. A pair of members is compared in the methods that have both. The methods disagree on it if two put it in opposite orders, each by more than any stated margin, and it's otherwise too close to tell if one is within that margin. Signs are counted likewise. A percentage is null where the mean size is within the margin. Agreement between methods doesn't show that they're right.", "quantities": [{"quantity": "log₁₀ K of exchange, with 12 outer waters", "methods_and_checks": ["Single points in def2-TZVPD and SMD water, with any CCSD(T) in a local approximation (DLPNO) and near its basis limit, on B3LYP-D4's structures and vibrations of the lowest forms that a learned potential proposed, at 25 °C. Any CCSD(T) has ωB97M-V's outer waters. All methods share their arrangements, which scatter by about 6 kJ/mol a solute, so small differences between members may be chance. We found too few measured constants of this sort to check it. As a rough guide, this is the check of our binding constants. Against 553 binding constants that were measured, or follow from measured constants, ωB97M-V's values with 12 outer waters were 2.5 powers of ten off on average (50% of their mean size), with a mean error of +1.8.", "The local approximation can err more for a metal's oxo ions than for other species. On seven such reactions it was within 0.04 eV of canonical CCSD(T) for four, and off by 1.0, 2.2 and 2.3 powers of ten for the rest, the last being for HMnO₄'s pKa with no outer waters, which it puts at −2.0 against the canonical −4.3 (about 50% off)."], "members": [{"member": "n = 1", "note": "[NbO(OH)₃(H₂O)₂] + HF ⇌ [NbOF(OH)₂(H₂O)₂] + H₂O.", "ωB97M-V": 7.4, "PBE0-D3(BJ)": 7.1, "r²SCAN-D4": 6.3, "CCSD(T)": 6.8}, {"member": "n = 2", "note": "[NbOF(OH)₂(H₂O)₂] + HF ⇌ [NbOF₂(OH)(H₂O)₂] + H₂O.", "ωB97M-V": 4.7, "PBE0-D3(BJ)": 2.9, "r²SCAN-D4": 2.8, "CCSD(T)": 4.6}, {"member": "n = 3", "note": "[NbOF₂(OH)(H₂O)₂] + HF ⇌ [NbOF₃(H₂O)₂] + H₂O.", "ωB97M-V": 3.1, "PBE0-D3(BJ)": 2.9, "r²SCAN-D4": 2.0, "CCSD(T)": 2.8}, {"member": "n = 4", "note": "[NbOF₃(H₂O)₂] + HF ⇌ [NbF₄(OH)(H₂O)] + H₂O. Its record lists a doubt.", "ωB97M-V": -0.6, "PBE0-D3(BJ)": 0.2, "r²SCAN-D4": 0.7}, {"member": "n = 5", "note": "[NbF₄(OH)(H₂O)] + HF ⇌ [NbF₅(H₂O)₂]. Its record lists a doubt.", "ωB97M-V": 0.4, "PBE0-D3(BJ)": -2.6, "r²SCAN-D4": -0.9, "CCSD(T)": -0.2}]}, {"quantity": "log₁₀ K of exchange, with no outer waters", "methods_and_checks": ["Single points in def2-TZVPD and SMD water, with any CCSD(T) in a local approximation (DLPNO) and near its basis limit, on B3LYP-D4's structures and vibrations of the lowest forms that a learned potential proposed, at 25 °C. Each species' form was chosen by ωB97M-V, allowing for outer waters, and so needn't be its lowest without them, or in another method. We found too few measured constants of this sort to check it. As a rough guide, this is the check of our binding constants. Against 553 binding constants that were measured, or follow from measured constants, ωB97M-V's values with no outer waters were 9.3 powers of ten off on average (185% of their mean size), with a mean error of +9.3.", "The local approximation can err more for a metal's oxo ions than for other species. On seven such reactions it was within 0.04 eV of canonical CCSD(T) for four, and off by 1.0, 2.2 and 2.3 powers of ten for the rest, the last being for HMnO₄'s pKa with no outer waters, which it puts at −2.0 against the canonical −4.3 (about 50% off)."], "members": [{"member": "n = 1", "note": "[NbO(OH)₃(H₂O)₂] + HF ⇌ [NbOF(OH)₂(H₂O)₂] + H₂O.", "ωB97M-V": 9.9, "PBE0-D3(BJ)": 9.5, "r²SCAN-D4": 10.1, "LC-ωPBE-D3(BJ)": 10.3, "CCSD(T)": 9.3}, {"member": "n = 2", "note": "[NbOF(OH)₂(H₂O)₂] + HF ⇌ [NbOF₂(OH)(H₂O)₂] + H₂O.", "ωB97M-V": 8.2, "PBE0-D3(BJ)": 7.9, "r²SCAN-D4": 8.6, "LC-ωPBE-D3(BJ)": 8.6, "CCSD(T)": 8.0}, {"member": "n = 3", "note": "[NbOF₂(OH)(H₂O)₂] + HF ⇌ [NbOF₃(H₂O)₂] + H₂O.", "ωB97M-V": 7.0, "PBE0-D3(BJ)": 6.6, "r²SCAN-D4": 7.2, "LC-ωPBE-D3(BJ)": 7.6, "CCSD(T)": 6.7}, {"member": "n = 4", "note": "[NbOF₃(H₂O)₂] + HF ⇌ [NbF₄(OH)(H₂O)] + H₂O. Its record lists a doubt.", "ωB97M-V": 2.2, "PBE0-D3(BJ)": 2.1, "r²SCAN-D4": 3.8, "LC-ωPBE-D3(BJ)": 2.9}, {"member": "n = 5", "note": "[NbF₄(OH)(H₂O)] + HF ⇌ [NbF₅(H₂O)₂]. Its record lists a doubt.", "ωB97M-V": 1.8, "PBE0-D3(BJ)": 0.7, "r²SCAN-D4": 3.4, "LC-ωPBE-D3(BJ)": 0.9, "CCSD(T)": 1.2}]}, {"quantity": "the product's shortest bond from the centre to that ligand, in Å", "methods_and_checks": ["B3LYP-D4 in C-PCM water, with no outer waters. Each species' form was chosen by ωB97M-V, allowing for outer waters, and so needn't be its lowest without them, or in another method."], "members": [{"member": "n = 1", "note": "In [NbOF(OH)₂(H₂O)₂].", "B3LYP-D4": 1.968}, {"member": "n = 2", "note": "In [NbOF₂(OH)(H₂O)₂].", "B3LYP-D4": 1.941}, {"member": "n = 3", "note": "In [NbOF₃(H₂O)₂].", "B3LYP-D4": 1.91}, {"member": "n = 4", "note": "In [NbF₄(OH)(H₂O)].", "B3LYP-D4": 1.91}, {"member": "n = 5", "note": "In [NbF₅(H₂O)₂].", "B3LYP-D4": 1.904}]}]}